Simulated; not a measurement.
{"material": "amorphous SiO₂/largely crystalline HfO₂ with an oxide layer of 75% Nb and 25% Ga", "family": "dipole layers between amorphous silica and largely crystalline hafnia", "design": {"dopant": "Ga", "codopant": "Nb", "share": 75}, "added_cations_1e14_per_cm2": {"Ga": 1.81, "Nb": 5.44}, "method": "Learned potentials made this structure. NEP89 quenched the two films, and PET-MAD relaxed them, and then, with every mass set to 25 u, melted the middle of the stack at 5000 K, held it at 3200 K for 4.5 ps, cooled it to 1400 K in 9 ps and then to 100 K, and relaxed it. r²SCAN at 500 eV (PAW, Γ point, dipole correction) then relaxed it for up to 12 steps, towards 0.12 eV/Å. Atoms tagged 0 stayed where the potentials put them, and those tagged 2 moved as one body. The undoped stacks' and crystalline oxides' values were calculated beforehand in the DFT code, with the same PAW files. A threshold shift is the vacuum step of a blank, which is the same stack with a layer of HfO₂, less this stack's.", "check_against_measurements": "This method missed its check: for six elements, differences between mean shifts were 0.32 V off, where 0.25 was allowed and predicting no change gives 0.44. That supports a large change's direction, and not its size. The other quantities are unchecked. No measured shift was compared for Ga. No measured shift was compared for Nb.", "limits": "There is no silicon channel, gate metal or fixed charge, and the layer was put at the interface by hand. The potentials have no explicit long-range electrostatics. PET-MAD's energies favour large dipoles more than r²SCAN's do, so it probably exaggerates differences between layers. The slab's free faces can set its gap. The melt's height is fixed by an assumed volume for each oxide, which the added thickness mostly repeats.", "note": "This is one small glass. Its step scatters from glass to glass by 0.6 to 1.2 V, depending on the layer, so only the mean of many is a prediction. A state's shares are as the DFT code divides it among the atoms, and another division would give other shares.", "zero_of_the_shifts": "The blank only adds HfO₂ to HfO₂, which should shift nothing, yet its vacuum step lies 0.26 ± 0.05 V from that of the stack with no layer, for an unknown cause. So the zero of these shifts is unsure by about that much, and those from the blank were mostly more negative than the measured ones. This layer's mean shift is negative from the blank and positive from the stack with no layer, so the calculation doesn't show which way it moves a threshold.", "threshold_shift_of_all_cells_V": {"mean": -0.053, "standard_error": 0.064, "cells": 125, "mean_from_the_stack_with_no_layer": 0.201}, "r2SCAN": {"vacuum_step_hafnia_less_silica_eV": -2.024, "slab_gap_eV": 3.285, "highest_filled_state_shares": {"Si": 0.04, "O": 0.95, "Hf": 0.0, "Nb": 0.0, "Ga": 0.01}, "lowest_empty_state_shares": {"Si": 0.01, "O": 0.32, "Hf": 0.03, "Nb": 0.64, "Ga": 0.0}, "threshold_shift_V": 0.423, "largest_force_left_eV_per_angstrom": 0.104, "dopants": {"Ga": {"effective_coordination_number": 3.82, "oxygen_bond_angstrom": 1.829, "share_of_its_oxygens_on_Si": 0.62, "share_of_its_oxygens_on_Hf": 0.12}, "Nb": {"effective_coordination_number": 4.29, "oxygen_bond_angstrom": 1.882, "share_of_its_oxygens_on_Si": 0.24, "share_of_its_oxygens_on_Hf": 0.6}}, "Si_O_Si_bridges": 41, "oxygens_on_one_Si": 14, "O_O_bonds": 0}, "structure_from_the_learned_potentials": {"cell_angstrom": [10.5, 10.5, 30.0], "elements": "Si Si Si Si O Si O O O O O O O O Si O Si O O O O Si Si O Si O Si Si O Si O Si O O Si O O Si Si O Si O O O Si O Si O O O O O O O O Si O O O Si O O O O O O Si O O O Si O O O O Hf Hf Hf O O Hf O Hf O Hf O O Hf O O Hf Hf O O Hf Hf O O Hf Hf O O O O Hf O O Hf O Hf O O Hf O O O O O O O Hf O O O O Hf Hf O O O O O Hf Hf O O O O O O O O Hf Hf O Nb O O O Nb O O O O Nb Ga O O O O O O Nb Nb Ga O Nb O O O", "tags": "10110101010010101001100110010000001010010001110011011111001011010101111012222222211112211112212111111122111221212121221211121121221112221212222211111111111111111111111111", "positions_angstrom": [[4.307, 9.994, 14.491], [0.029, 0.477, 6.484], [4.471, 5.448, 14.119], [1.299, 1.017, 10.105], [0.359, 4.674, 5.845], [0.136, 3.523, 11.316], [9.82, 3.483, 7.867], [7.005, 0.346, 12.057], [0.684, 6.24, 8.055], [5.793, 10.378, 9.759], [0.181, 1.954, 5.833], [3.672, 9.9, 8.137], [0.09, 7.195, 10.384], [10.15, 7.222, 5.856], [4.679, 3.881, 9.787], [7.643, 7.976, 5.934], [10.368, 5.942, 9.39], [6.54, 6.491, 7.732], [8.519, 3.264, 5.564], [3.182, 9.717, 13.402], [2.123, 6.128, 11.873], [5.299, 6.483, 8.744], [2.772, 0.63, 7.535], [1.444, 3.56, 12.282], [7.032, 9.898, 10.708], [7.267, 3.893, 7.787], [9.726, 9.904, 9.005], [2.645, 4.579, 11.961], [4.418, 3.445, 8.236], [9.18, 8.419, 6.361], [9.658, 9.838, 5.685], [4.358, 3.107, 6.665], [4.987, 6.878, 5.654], [2.139, 1.494, 8.763], [6.006, 3.923, 16.254], [1.559, 10.446, 6.693], [7.282, 5.319, 12.014], [0.732, 6.16, 6.425], [6.57, 6.749, 6.144], [5.154, 7.976, 9.243], [3.713, 6.039, 6.316], [9.44, 8.628, 7.98], [3.912, 6.239, 7.92], [5.58, 2.915, 10.688], [4.515, 9.411, 9.45], [9.194, 6.231, 18.522], [8.556, 4.02, 8.742], [9.779, 0.637, 7.929], [0.972, 4.34, 15.537], [9.082, 7.403, 15.707], [2.232, 6.563, 5.923], [0.18, 2.066, 10.592], [5.461, 5.333, 9.835], [6.802, 8.406, 11.236], [8.348, 3.222, 10.11], [0.868, 7.146, 11.811], [7.074, 5.351, 5.494], [8.817, 5.601, 9.065], [9.588, 1.794, 15.457], [9.993, 3.36, 6.256], [4.792, 6.654, 13.133], [2.189, 0.669, 11.421], [3.708, 4.437, 5.968], [0.624, 10.05, 9.78], [3.584, 1.677, 6.576], [0.426, 4.634, 10.169], [7.146, 3.866, 6.162], [3.635, 4.396, 13.228], [3.639, 9.184, 10.804], [8.471, 10.05, 10.007], [2.575, 9.676, 11.913], [5.812, 2.971, 5.932], [2.357, 3.326, 20.285], [0.781, 6.761, 24.454], [7.784, 6.76, 24.446], [4.284, 0.142, 22.976], [6.033, 2.806, 24.076], [7.783, 0.144, 22.978], [6.033, 4.277, 22.684], [9.536, 6.805, 22.491], [9.532, 2.806, 24.083], [4.592, 8.043, 20.68], [8.066, 1.137, 16.934], [7.934, 5.622, 20.835], [9.994, 7.883, 17.322], [6.035, 6.804, 22.491], [9.534, 4.277, 22.692], [3.758, 4.226, 19.205], [7.394, 2.812, 19.964], [2.513, 8.687, 18.939], [7.489, 8.527, 15.342], [7.784, 5.391, 22.973], [7.779, 3.954, 24.504], [2.128, 4.15, 17.943], [0.784, 5.393, 22.979], [8.1, 4.474, 19.032], [4.274, 0.401, 20.879], [4.65, 4.27, 17.135], [5.484, 6.38, 17.495], [2.586, 1.444, 20.306], [4.615, 2.48, 19.364], [3.27, 4.141, 10.538], [2.53, 1.557, 22.494], [2.532, 9.53, 22.692], [9.455, 1.802, 20.336], [0.725, 0.752, 20.774], [8.606, 4.632, 14.797], [0.781, 0.144, 22.979], [6.035, 1.554, 22.493], [2.816, 7.124, 20.271], [2.53, 6.808, 22.495], [7.631, 7.321, 13.65], [4.283, 5.392, 22.975], [5.704, 4.619, 14.801], [4.285, 6.758, 24.449], [0.742, 9.472, 16.822], [9.532, 9.528, 22.687], [4.284, 3.951, 24.502], [3.564, 6.307, 18.376], [6.034, 9.526, 22.687], [5.994, 1.392, 20.212], [7.675, 8.14, 20.759], [9.149, 0.816, 18.606], [0.783, 1.511, 24.454], [4.034, 5.518, 20.835], [9.505, 6.989, 20.394], [2.533, 2.806, 24.079], [7.808, 0.322, 20.822], [7.782, 9.202, 24.504], [0.78, 9.204, 24.505], [0.922, 6.451, 20.582], [7.002, 4.952, 17.085], [7.836, 9.507, 19.179], [2.532, 8.056, 24.08], [4.284, 9.201, 24.503], [0.784, 3.954, 24.506], [5.706, 9.234, 14.004], [7.784, 1.511, 24.453], [4.809, 1.06, 14.285], [4.282, 1.509, 24.448], [2.533, 4.278, 22.69], [9.533, 1.557, 22.497], [6.034, 8.054, 24.076], [9.532, 8.055, 24.077], [9.72, 8.654, 19.261], [9.754, 3.549, 15.786], [8.282, 9.408, 17.114], [7.112, 2.745, 13.146], [10.247, 6.64, 12.884], [2.413, 9.789, 17.471], [6.63, 2.439, 16.141], [6.37, 7.888, 18.681], [3.572, 6.01, 15.393], [9.481, 4.015, 12.347], [2.203, 5.356, 16.609], [6.078, 7.777, 12.721], [7.611, 0.173, 15.052], [2.41, 0.903, 18.29], [1.156, 6.777, 17.029], [1.348, 8.646, 12.104], [5.991, 7.589, 16.073], [9.769, 3.641, 19.858], [6.11, 7.01, 20.457], [6.61, 1.112, 13.703], [7.118, 3.546, 11.413], [8.928, 3.281, 17.414], [8.658, 5.646, 13.18], [6.564, 0.484, 18.442], [3.73, 9.73, 15.991], [6.012, 5.424, 19.3]]}, "structure_after_r2SCAN": {"cell_angstrom": [10.5, 10.5, 30.0], "elements": "Si Si Si Si O Si O O O O O O O O Si O Si O O O O Si Si O Si O Si Si O Si O Si O O Si O O Si Si O Si O O O Si O Si O O O O O O O O Si O O O Si O O O O O O Si O O O Si O O O O Hf Hf Hf O O Hf O Hf O Hf O O Hf O O Hf Hf O O Hf Hf O O Hf Hf O O O O Hf O O Hf O Hf O O Hf O O O O O O O Hf O O O O Hf Hf O O O O O Hf Hf O O O O O O O O Hf Hf O Nb O O O Nb O O O O Nb Ga O O O O O O Nb Nb Ga O Nb O O O", "tags": "10110101010010101001100110010000001010010001110011011111001011010101111012222222211112211112212111111122111221212121221211121121221112221212222211111111111111111111111111", "positions_angstrom": [[4.514, 10.061, 14.472], [0.029, 0.477, 6.484], [4.717, 5.488, 14.087], [1.326, 1.017, 10.121], [0.359, 4.674, 5.845], [0.256, 3.567, 11.341], [9.82, 3.483, 7.867], [7.068, 0.41, 12.016], [0.684, 6.24, 8.055], [5.812, 10.396, 9.73], [0.181, 1.954, 5.833], [3.672, 9.9, 8.137], [0.166, 7.209, 10.385], [10.15, 7.222, 5.856], [4.719, 3.875, 9.779], [7.643, 7.976, 5.934], [10.376, 5.954, 9.395], [6.54, 6.491, 7.732], [8.519, 3.264, 5.564], [3.365, 9.784, 13.399], [2.279, 6.178, 11.838], [5.299, 6.483, 8.744], [2.772, 0.63, 7.535], [1.543, 3.659, 12.34], [7.052, 9.941, 10.685], [7.267, 3.893, 7.787], [9.726, 9.904, 9.005], [2.782, 4.626, 11.975], [4.418, 3.445, 8.236], [9.18, 8.419, 6.361], [9.658, 9.838, 5.685], [4.358, 3.107, 6.665], [4.987, 6.878, 5.654], [2.139, 1.494, 8.763], [6.394, 4.089, 16.245], [1.559, 10.446, 6.693], [7.395, 5.36, 12.035], [0.732, 6.16, 6.425], [6.57, 6.749, 6.144], [5.166, 7.976, 9.246], [3.713, 6.039, 6.316], [9.44, 8.628, 7.98], [3.912, 6.239, 7.92], [5.633, 2.932, 10.696], [4.54, 9.416, 9.436], [9.668, 6.411, 18.53], [8.556, 4.02, 8.742], [9.779, 0.637, 7.929], [1.339, 4.464, 15.686], [9.48, 7.572, 15.685], [2.232, 6.563, 5.923], [0.265, 2.106, 10.644], [5.482, 5.334, 9.833], [6.867, 8.452, 11.219], [8.368, 3.222, 10.109], [0.994, 7.163, 11.788], [7.074, 5.351, 5.494], [8.817, 5.601, 9.065], [9.948, 1.874, 15.443], [9.993, 3.36, 6.256], [5.021, 6.707, 13.122], [2.228, 0.679, 11.436], [3.708, 4.437, 5.968], [0.616, 10.067, 9.802], [3.584, 1.677, 6.576], [0.474, 4.666, 10.178], [7.146, 3.866, 6.162], [3.838, 4.456, 13.201], [3.686, 9.212, 10.8], [8.486, 10.094, 9.992], [2.673, 9.708, 11.941], [5.812, 2.971, 5.932], [2.922, 3.545, 20.369], [1.335, 7.045, 24.478], [8.338, 7.045, 24.471], [4.838, 0.426, 23.001], [6.587, 3.091, 24.101], [8.338, 0.428, 23.002], [6.587, 4.561, 22.708], [10.09, 7.09, 22.516], [10.087, 3.09, 24.108], [5.107, 8.269, 20.689], [8.438, 1.268, 16.927], [8.469, 5.827, 20.852], [10.406, 8.048, 17.295], [6.589, 7.089, 22.515], [10.088, 4.562, 22.717], [4.276, 4.436, 19.255], [7.913, 3.04, 20.029], [2.939, 8.899, 19.018], [7.878, 8.666, 15.316], [8.338, 5.676, 22.998], [8.334, 4.238, 24.528], [2.613, 4.326, 18.046], [1.338, 5.678, 23.004], [8.602, 4.654, 19.022], [4.816, 0.641, 20.914], [5.079, 4.48, 17.166], [5.961, 6.558, 17.534], [3.131, 1.663, 20.32], [5.145, 2.694, 19.365], [3.313, 4.114, 10.544], [3.084, 1.842, 22.518], [3.086, 9.814, 22.717], [9.977, 1.991, 20.318], [1.263, 0.987, 20.789], [8.928, 4.704, 14.824], [1.336, 0.428, 23.004], [6.589, 1.838, 22.518], [3.328, 7.353, 20.3], [3.084, 7.092, 22.52], [7.883, 7.406, 13.657], [4.838, 5.677, 23.0], [5.99, 4.71, 14.775], [4.839, 7.043, 24.474], [1.122, 9.682, 16.874], [10.086, 9.813, 22.712], [4.838, 4.236, 24.526], [4.049, 6.511, 18.42], [6.588, 9.81, 22.711], [6.523, 1.619, 20.242], [8.192, 8.336, 20.78], [9.598, 0.995, 18.596], [1.337, 1.796, 24.479], [4.618, 5.773, 20.868], [10.023, 7.182, 20.404], [3.087, 3.09, 24.104], [8.34, 0.536, 20.845], [8.336, 9.487, 24.529], [1.334, 9.488, 24.529], [1.443, 6.627, 20.653], [7.423, 5.132, 17.027], [8.344, 9.701, 19.205], [3.086, 8.341, 24.105], [4.838, 9.485, 24.528], [1.338, 4.238, 24.531], [5.926, 9.33, 14.002], [8.338, 1.796, 24.478], [5.007, 1.133, 14.309], [4.837, 1.794, 24.473], [3.088, 4.563, 22.715], [10.087, 1.841, 22.522], [6.588, 8.339, 24.101], [10.086, 8.34, 24.102], [10.211, 8.83, 19.255], [10.132, 3.633, 15.765], [8.684, 9.565, 17.112], [7.234, 2.801, 13.142], [10.403, 6.615, 12.869], [2.793, 9.97, 17.519], [6.976, 2.583, 16.184], [6.868, 8.062, 18.707], [3.847, 6.067, 15.354], [9.57, 4.028, 12.341], [2.599, 5.507, 16.698], [6.305, 7.842, 12.772], [7.892, 0.296, 15.028], [2.887, 1.104, 18.306], [1.596, 6.975, 17.104], [1.459, 8.66, 12.148], [6.39, 7.764, 16.096], [10.288, 3.815, 19.776], [6.609, 7.206, 20.476], [6.796, 1.154, 13.69], [7.165, 3.599, 11.407], [9.292, 3.398, 17.386], [8.806, 5.652, 13.174], [7.03, 0.665, 18.494], [4.011, 9.794, 15.994], [6.535, 5.597, 19.322]]}, "run_times": ["melt and quench of 2 cells with the learned potential PET-MAD, 64 runs (170 atoms): 2,083 to 6,668 s each on 4 vCPUs (AMD EPYC, Intel Xeon).", "r²SCAN relaxation, 128 runs (170 atoms): 102 to 1,479 s each on 16 vCPUs (AMD EPYC, Intel Xeon).", "HSE06 single point, 4 runs (170 atoms): 487 to 857 s each on 16 vCPUs (AMD EPYC, Intel Xeon)."]}